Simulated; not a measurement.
{"formula": "YbSc2Bi", "space_group": "Cmcm", "property": "orbital make-up of the electronic states", "method": {"name": "r²SCAN+rVV10, with Löwdin's projections of the states", "program": "our DFT code", "known_error": "In our tests on 61 crystals, our DFT code and VASP agreed within 0.05 eV on a centre and 1 point on a share nine times in ten, but another choice of orbitals often changes a share by 10 to 60% of itself, and typically moves a centre by 0.1 eV, or by 0.3 for an early metal's d and 0.7 for a metal's p."}, "notes": ["Our DFT code projects the states on free atoms' orbitals, made orthogonal by Löwdin's method, and our own script averages over energy, so counts and shares are approximate.", "A shell's centre is the mean energy of the middle 80% of its filled states, over all its element's atoms, and its marks are the means around their 10% and 90% points. Its count includes its share of the bonds, so a formally empty shell has one too.", "Energies are from the Fermi level, and states are counted down to −12 eV, or −17 for Yb 5d, Sc 3d, Bi 6s and Bi 6p. A shell may have gaps between its marks, so its centre is a mean and needn't be a level. Weight in a distant band can pull a mark far out, and the centre too.", "Densities of states are of both spins, and are converged to about 5%, except beside narrow peaks and in dips. Those at the Fermi level are averaged over about 0.1 eV, so beside a steep edge they take in its tail.", "The rest of the states lies in shells that aren't named, such as most elements' outer s, or in no orbital, as between the atoms. Most metals' empty p shells aren't projected on, so their neighbours' counts and shares take in part of that weight.", "The d shells of Yb and Sc are wide enough to take in part of the neighbours' states, so their weight in the filled states and at the Fermi level can be too high.", "These states are calculated without spin–orbit coupling, which would split Bi 6p and Yb 4f.", "The remaining notes are on the crystal's structure and ground state.", "r²SCAN binds trivalent Yb too weakly, by about 0.6 eV for each Yb atom beyond its usual error, and divalent YbCl₂ by 0.4, in our tests against measurement.", "r²SCAN+rVV10 can give a metal moments that are too large, or that the real one lacks, and can choose the wrong order."], "caution": "The crystal's structure or ground state is in some doubt; see the notes after the results.", "values": {"filled_shells": {"Yb 5d": {"electrons_per_atom": 1.7, "centre_eV": null, "lower_mark_eV": null, "upper_mark_eV": -0.5}, "Yb 4f": {"electrons_per_atom": 13.8, "centre_eV": -0.26, "lower_mark_eV": -0.3, "upper_mark_eV": -0.2}, "Sc 3d": {"electrons_per_atom": 1.8, "centre_eV": -1.06, "lower_mark_eV": -2.9, "upper_mark_eV": -0.3}, "Bi 6s": {"electrons_per_atom": 1.5, "centre_eV": -11.38, "lower_mark_eV": -11.7, "upper_mark_eV": -10.3}, "Bi 6p": {"electrons_per_atom": 3.9, "centre_eV": -2.93, "lower_mark_eV": -4.3, "upper_mark_eV": -1.6}}, "states_at_the_fermi_level_per_eV_per_atom": 0.64, "mean_states_per_eV_per_atom_in_ranges_from_the_fermi_level": {"−1.5 to 0 eV": 2.97, "−0.3 to 0 eV": null, "0 to 0.3 eV": 0.75, "0 to 1.5 eV": 1.02}, "shares_at_the_fermi_level_percent": {"Sc 3d": 47, "Yb 4f": 35, "Yb 5d": 10, "Bi 6p": 3, "the rest": 5}, "states_at_the_fermi_level_per_eV_per_atom_of_its_element": {"Yb 5d": 0.25, "Yb 4f": 0.89, "Sc 3d": 0.6, "Bi 6s": 0.004, "Bi 6p": 0.081}}, "structure": {"cell": {"a": 4.44, "b": 21.235, "c": 4.571}, "sites": [["Yb", "4c", 0, 0.1875, 0.25], ["Sc", "4c", 0, 0.5579, 0.25], ["Sc", "4c", 0, 0.9484, 0.25], ["Bi", "4c", 0, 0.3394, 0.25]], "relaxed_in": "r²SCAN+rVV10", "starting_structure": "a guess, made by putting other elements into another crystal's structure, and relaxing or resizing it with learned potentials"}, "ground_state": {"method": "r²SCAN+rVV10", "program": "our DFT code", "energy_above_hull_meV_per_atom": 0, "magnetic_order": "antiferromagnetic", "kind_of_order_is_decided_in_this_method": false}, "notes_on_the_results": {"notes": ["Part of Yb 5d lies far down, among the s bands, which pull its lower mark down to −11.3 eV, and can pull its centre too, which comes out at −3.44 eV, so neither is given as a value.", "No value is given for the mean density of states from −0.3 to 0 eV, since the k-mesh may be too coarse for it.", "Within 1.5 eV of the Fermi level the density of states, per eV and atom and averaged over about 0.1 eV, is highest (17.67) at −0.25 eV. It stays above half of that from −0.33 to −0.18 eV. Within 1.5 eV of the Fermi level it is lowest (0.41) at −1.40 eV.", "The remaining notes are on the crystal's structure and ground state.", "The magnetic order is undecided, since the lowest states are too close to rank with confidence.", "r²SCAN puts ytterbium's filled 4f states too high, which often closes a gap. In that functional the crystal's electrons nearly fill whole bands, so the real one may well be a semiconductor."]}, "run_times": {"this_property": ["Our DFT code, r²SCAN+rVV10 single point with density of states (16 atoms, 128 k-points, 840-point k-mesh for the density of states, spin-polarised): 19 min on 32 vCPUs (Intel Xeon)."]}}